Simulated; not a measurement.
{"formula": "Hf2ZrNbO", "space_group": "P4/mmm", "property": "relaxed structure and formation energy", "method": {"name": "r²SCAN", "program": "dft", "known_error": "On compounds other than oxides and halides in our tests, it missed measured formation enthalpies by 0.06 eV per atom and volumes by 1.6% on average. Its competing phases and elements may have used any of our builds. Put on one zero, their energies agreed within 0.13 meV per atom in nine of ten, but about one magnetic run in fifty ended in another state."}, "notes": ["A learned potential took the relaxation's first steps, and DFT finished it. No distortion of lower symmetry was looked for, except any that an order of spins or orbitals brings, so the crystal may be unstable against one.", "The values with spin–orbit coupling rest on a further run, with no atom moved. All the others leave it out.", "The hull is built from a list of measured and predicted phases of these elements, in the same method. Most of those were relaxed by a learned potential and then loosely by DFT, which in a few left the potential's cell as it was.", "In our tests the cohesive energies of 22 transition metals missed by 0.4 eV per atom on average, and a compound carries its elements' errors in proportion.", "The states at the Fermi level are averaged over about 0.1 eV.", "The formation energy is relative to hcp Hf, ω-Zr (lower in r²SCAN than its usual form), bcc Nb and O₂ molecules.", "Our list of phases has no other structure of this formula, so none was compared."], "values": {"formation_energy_eV_per_atom": -1.096, "energy_above_hull_meV_per_atom": 92, "cohesive_energy_eV_per_atom": 6.63, "band_gap_eV": 0.0, "states_at_fermi_level_per_eV_per_atom": 0.52, "unenhanced_sommerfeld_coefficient_mJ_per_K2_per_mol_of_atoms": 1.22, "density_g_per_cm3": 10.45, "volume_Å3_per_atom": 17.7, "magnetic_order": "none", "formation_energy_with_spin_orbit_eV_per_atom": -1.096, "band_gap_with_spin_orbit_eV": 0.0, "states_at_fermi_level_with_spin_orbit_per_eV_per_atom": 0.52, "dimensions_of_bonding": 3, "is_polar": false, "nearest_neighbours_Å": {"Hf–O": 2.21, "Zr–O": 2.26, "Zr–Nb": 3.13}, "neighbours": {"Hf": "2 O at 2.21 Å (180° apart), 4 Hf at 3.13 Å, 4 Zr at 3.16 Å and 4 Nb at 3.16 Å", "Zr": "2 O at 2.26 Å (180° apart), 4 Nb at 3.13 Å and 8 Hf at 3.16 Å", "Nb": "4 Zr at 3.13 Å and 8 Hf at 3.16 Å [cuboctahedron]", "O": "4 Hf at 2.21 Å and 2 Zr at 2.26 Å [OHf₄Zr₂ octahedron]"}, "lowest_mixture_of_other_formulas": [{"formula": "Hf6O", "space_group": "P-31c", "share_of_atoms": 0.446, "formation_energy_eV_per_atom": -0.865, "structure_is_by_analogy": true}, {"formula": "Zr2O", "space_group": "P-31m", "share_of_atoms": 0.3, "formation_energy_eV_per_atom": -1.985, "structure_is_from": "OQMD"}, {"formula": "Nb", "share_of_atoms": 0.2}, {"formula": "HfO2", "space_group": "P2_1/c", "share_of_atoms": 0.054, "formation_energy_eV_per_atom": -3.802, "structure_is_from": "the Materials Project"}], "energy_above_that_mixture_meV_per_atom": 92}, "structure": {"cell": {"a": 4.424, "c": 4.523}, "sites": [["Hf", "2e", 0, 0.5, 0.5], ["Zr", "1a", 0, 0, 0], ["Nb", "1c", 0.5, 0.5, 0], ["O", "1b", 0, 0, 0.5]], "relaxed_in": "r²SCAN", "before_relaxation": {"source": "a calculated one from the Alexandria database", "space_group": "P4/mmm", "cell": {"a": 4.417, "c": 4.581}, "sites": [["Hf", "2e", 0, 0.5, 0.5], ["Zr", "1a", 0, 0, 0], ["Nb", "1c", 0.5, 0.5, 0], ["O", "1b", 0, 0, 0.5]]}}, "notes_on_the_results": {"notes": ["No lower state came from starting with parallel or opposed spins."]}, "run_times": {"relaxation_and_ground_state": ["The learned potential PET-MAD, first guess at the structure, which DFT may not use (5 atoms): 12 s on 4 vCPUs (AMD EPYC).", "r²SCAN single point, 14 runs: from 7 s (5 atoms, 360 k-points, light settings) to 27 s (10 atoms, 180 k-points, spin-polarised, light settings) on 4 vCPUs, summing to 3.0 min.", "r²SCAN relaxation, 2 runs (5 atoms): 14 s (432 k-points, 6 steps) and 20 s (972 k-points, 5 steps) on 4 vCPUs (Intel Xeon).", "r²SCAN single point with band energies (5 atoms, 490 k-points, bands at 224 k-points): 15 s on 4 vCPUs (AMD EPYC).", "r²SCAN single point with density of states (5 atoms, 250 k-points, 2,000-point k-mesh for the density of states): 18 s on 4 vCPUs (AMD EPYC).", "r²SCAN+SOC single point with density of states (5 atoms, 250 k-points, 2,000-point k-mesh for the density of states): 19 s on 16 vCPUs (AMD EPYC).", "Together these used 22 vCPU-minutes."]}}